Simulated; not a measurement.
{"formula": "Sc3SnS6", "space_group": "R-3", "property": "lattice thermal conductivity", "of": {"temperature_K": 600}, "method": {"name": "the phonons' Boltzmann equation with three-phonon, four-phonon and isotope scattering, and wave-like tunnelling between branches, on forces from r²SCAN", "program": "The DFT code, phono3py 4.13 and FourPhonon 1.3, with our own scripts for the force constants", "known_error": "In our test of r²SCAN near 300 K on 44 crystals that are bonded in three dimensions, it lay typically 13% above single crystals' measured values and 50% above polycrystals', and one in ten was off by a factor of 2."}, "notes": ["The crystal is taken as perfectly ordered, and any mixing of its elements on one kind of site, as in a solid solution, would usually lower the conductivity, and greatly if their masses differ widely.", "The conductivity is a mean over directions, for the perfect lattice as it is at 0 K, whether or not that survives to this temperature.", "The force constants were fitted to the forces in 70 randomly displaced supercells, with Born charges found by perturbation theory with r²SCAN.", "The strongest bonds set the cubic forces' share, which says little of a loosely held atom.", "The carriers' medians are weighted by the heat that each mode carries, and that of the free path needn't be the product of the other two. These medians follow whichever modes still carry the heat, so more scattering can raise them.", "Branches are counted from the lowest at each wavevector.", "The phonons' mesh has 375 wavevectors, and a listed mode's share of the heat is that of all its equivalent wavevectors together. The modes nearest Γ also stand for the longer waves that the mesh misses, so their shares, and those of the lowest frequencies, depend on the mesh.", "Tunnelling between branches is in the conductivity, and is left out of the shares of the heat and of the medians.", "An element's sites are numbered in the order in which the structure lists them.", "Wavevectors q are in the reciprocal axes of the conventional cell.", "The values leave out spin–orbit coupling."], "caution": "The crystal's structure or ground state is in some doubt; see the notes after the results.", "values": {"conductivity_W_per_m_K": 1.9, "conductivity_by_axis_W_per_m_K": {"a": 1.9, "b": 1.9, "c": 2.0}, "isotopically_pure_conductivity_W_per_m_K": 1.9, "conductivity_in_100_nm_grains_W_per_m_K": 1.5, "conductivity_by_axis_within_one_100_nm_grain_W_per_m_K": {"a": 1.4, "b": 1.4, "c": 1.6}, "frequency_below_which_heat_is_carried_in_100_nm_grains_cm-1": {"50%": 50, "90%": 170}, "percent_of_heat_by_the_lowest_three_branches_in_100_nm_grains": 65, "lattice_thermal_diffusivity_mm2_per_s": 1.1, "isochoric_heat_capacity_MJ_per_m3_K": 1.81, "heat_carriers": {"median_free_path_nm": 33, "median_speed_km_per_s": 2.8, "median_lifetime_ps": 8.7, "percent_of_heat_capacity_that_carries_half_the_heat": 0.37}, "frequency_below_which_heat_is_carried_cm-1": {"50%": 42, "90%": 139}, "percent_of_heat_by_frequency_cm-1": {"0 to 25": 23, "25 to 50": 39, "50 to 75": 16, "75 to 100": 5, "100 to 125": 4, "125 to 150": 4, "150 to 175": 2, "175 to 200": 1, "200 to 225": 2, "over 225": 3}, "percent_of_heat_by_branch": {"1": 21, "2": 33, "3": 20, "4": 4, "5": 1, "6": 2, "7 to 60": 18}, "modes_that_carry_the_most_heat": [{"branch": 2, "at": "q = (1/5, 0, 0)", "equivalent_wavevectors": 6, "frequency_cm-1": 23, "speed_km_per_s": 3.2, "lifetime_ps": 47, "percent_of_heat": 9.6}, {"branch": 3, "at": "q = (1/5, 0, 0)", "equivalent_wavevectors": 6, "frequency_cm-1": 40, "speed_km_per_s": 5.4, "lifetime_ps": 13, "percent_of_heat": 7.3}, {"branch": 1, "at": "q = (1/5, 0, 0)", "equivalent_wavevectors": 6, "frequency_cm-1": 20, "speed_km_per_s": 2.8, "lifetime_ps": 26, "percent_of_heat": 4.1}, {"branch": 3, "at": "q = (0, 1/5, 1/5)", "equivalent_wavevectors": 6, "frequency_cm-1": 51, "speed_km_per_s": 5.4, "lifetime_ps": 8.6, "percent_of_heat": 3.9}, {"branch": 3, "at": "q = (1/5, 0, 1/5)", "equivalent_wavevectors": 6, "frequency_cm-1": 49, "speed_km_per_s": 5.3, "lifetime_ps": 7.8, "percent_of_heat": 3.4}, {"branch": 2, "at": "q = (1/5, 0, 1/5)", "equivalent_wavevectors": 6, "frequency_cm-1": 27, "speed_km_per_s": 3.1, "lifetime_ps": 22, "percent_of_heat": 3.3}, {"branch": 2, "at": "q = (0, 0, 1/5)", "equivalent_wavevectors": 2, "frequency_cm-1": 15, "speed_km_per_s": 2.8, "lifetime_ps": 69, "percent_of_heat": 2.6}, {"branch": 1, "at": "q = (0, 0, 1/5)", "equivalent_wavevectors": 2, "frequency_cm-1": 15, "speed_km_per_s": 2.8, "lifetime_ps": 69, "percent_of_heat": 2.6}], "heat_capacity_weighted_anharmonic_linewidth_percent_of_frequency": 3.9, "cubic_forces_at_classical_thermal_displacements_percent_of_harmonic": 26, "four_phonon_percent_of_heat_carrying_phonons_scattering": 9, "tunnelling_percent_of_conductivity": 22}, "structure": {"cell": {"a": 10.89, "c": 13.072}, "sites": [["Sc", "18f", 0.0519, 0.269, 0.2084], ["Sn", "3a", 0, 0, 0], ["Sn", "3b", 0, 0, 0.5], ["S", "18f", 0.0163, 0.2283, 0.3982], ["S", "18f", 0.0321, 0.1905, 0.8737]], "relaxed_in": "r²SCAN", "starting_structure": "a calculated one from the Alexandria database"}, "ground_state": {"method": "r²SCAN", "program": "dft", "energy_above_hull_meV_per_atom": 108, "magnetic_order": "none"}, "notes_on_the_results": {"notes": ["The conductivity would be 8% higher without four-phonon scattering, and unchanged in the relaxation-time approximation.", "Our own correction for the longest sound waves, which phono3py's mesh samples poorly, gives 14% of the conductivity.", "The grains' walls are taken to scatter every phonon. The conductivity in grains includes 0.43 W/(m K) of tunnelling, which was calculated again with the walls' scattering added to the modes' widths. The values by axis within one grain include tunnelling.", "Tunnelling isn't calculated again for the mean values without four-phonon scattering and with one isotope of each element, but is held at 0.43 W/(m K).", "By the fitted force constants, the lowest optical mode at Γ is 71 cm⁻¹, with 63% of its kinetic energy on Sn (52% on Sn2 and 11% on Sn1) and 27% on S (16% on S1 and 12% on S2); and the lowest mode of the waves that double the cell, at q = (1/2, 0, 1/2), is 53 cm⁻¹, with 55% of its kinetic energy on Sn (55% on Sn2), 29% on S (24% on S1) and 17% on Sc. A mode can be low because its atoms are heavy, so these shares needn't show which atom is held most loosely.", "A separate calculation of its harmonic spectrum, by frozen waves, found no imaginary mode at its own wavevectors.", "The remaining notes are on the crystal's structure and ground state.", "In r²SCAN, a gap as narrow as this crystal's is often half the real one, or less."]}, "run_times": {"this_property": ["Drawing of randomly displaced supercells: 2 s on 4 vCPUs (AMD EPYC).", "r²SCAN single point, 74 runs: from 18 s (60 atoms, 18 k-points) to 2.5 min (100 atoms, 16 k-points) on 16 vCPUs, summing to 95 min.", "r²SCAN DFPT permittivity and Born charges with their ground state (20 atoms, 108 k-points, further k-points of its own for the field's response): 3.2 min on 16 vCPUs (Intel Xeon).", "phono3py and FourPhonon, phonon Boltzmann transport with three-phonon scattering and randomly sampled four-phonon processes, after a fit of force constants to given forces (20 atoms, 375 three-phonon q-points): 5.1 min on 16 vCPUs (AMD EPYC).", "Together these used 27 vCPU-hours."]}}